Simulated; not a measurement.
{"formula": "Pd12In3Sb", "space_group": "P4/mmm", "property": "Mössbauer parameters", "of": {"nucleus": "121Sb"}, "method": {"name": "r²SCAN", "program": "dft", "known_error": "In our tests its isomer shifts missed 16 measured ones by 0.5 mm/s on average, and its quadrupole couplings missed 83 measured ones of various elements, three of them Sb's, by 10% in the median."}, "notes": ["The parameters are for atoms at rest. Velocities are for the γ ray of 37.13 keV. The coupling is eQVzz, for the ground level's tabulated quadrupole moment Q of −543 mb (Stone, IAEA, INDC(NDS)-0833, 2021).", "The isomer shift is against InSb, from the density at the nucleus by a straight line that is fitted to the measured shifts of 16 sites. In our tests that line put InSb itself at +0.47 mm/s, and not at zero. How well it ranks similar crystals hasn't been tested.", "Spin–orbit coupling is left out, which can move the gradients at and beside In and Sb. In our tests it moved some heavy elements' by next to nothing, and Bi's in Bi₂Se₃ by over half."], "structure": {"cell": {"a": 3.992, "c": 16.099}, "sites": [["Pd", "1a", 0, 0, 0], ["Pd", "1b", 0, 0, 0.5], ["Pd", "2g", 0, 0, 0.2516], ["Pd", "4i", 0, 0.5, 0.1249], ["Pd", "4i", 0, 0.5, 0.3759], ["In", "1c", 0.5, 0.5, 0], ["In", "2h", 0.5, 0.5, 0.248], ["Sb", "1d", 0.5, 0.5, 0.5]], "relaxed_in": "r²SCAN", "starting_structure": "a calculated one from the Alexandria database"}, "values": {"sites": {"Sb": {"isomer_shift_mm_per_s": 0.34, "quadrupole_coupling_mm_per_s": -0.17, "Vzz_1e21_V_per_m2": 0.39, "asymmetry": 0, "Vzz_axis": "along c"}}}, "ground_state": {"method": "r²SCAN", "program": "dft", "energy_above_hull_meV_per_atom": 21, "magnetic_order": "none"}, "notes_on_the_results": {"notes": ["By Löwdin's projections, Sb's valence shell holds 1.62 s and 3.04 p electrons, of which the p orbital along the axis of Vzz holds 1.00 electrons, and the two across it 1.02 each on average. These counts move charge from anions to cations, so they compare only between sites with like neighbours, and to about 0.03 electron. In our tests an imbalance of under 0.2 electron followed the gradient poorly. In a few test crystals an s electron was worth about −19 mm/s of shift, and a p electron +1."]}, "run_times": {"this_property": ["r²SCAN single point with electric field gradients (16 atoms, 726 k-points): 14 s on 16 vCPUs (AMD EPYC).", "r²SCAN single point with electric field gradients (16 atoms, 324 k-points): 26 s on 4 vCPUs (AMD EPYC).", "r²SCAN single point (16 atoms, 864 k-points): 19 s on 16 vCPUs (AMD EPYC).", "Together these used 11 vCPU-minutes."]}}